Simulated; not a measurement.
{"formula": "NaLiFeCl4", "space_group": "Imma", "property": "relaxed structure and formation energy", "method": {"name": "r²SCAN+U (U = 2.5 eV on Fe)", "program": "dft", "known_error": "On oxides and halides with a U in our tests, it missed measured formation enthalpies by 0.03 eV per atom and volumes by 1% on average. Its competing phases and elements may have used any of our builds. Put on one zero, their energies agreed within 0.13 meV per atom in nine of ten, but about one magnetic run in fifty ended in another state."}, "notes": ["A learned potential took the relaxation's first steps, and DFT finished it. No distortion of lower symmetry was looked for, except any that an order of spins or orbitals brings, so the crystal may be unstable against one.", "The hull is built from a list of measured and predicted phases of these elements, in the same method. Most of those were relaxed by a learned potential and then loosely by DFT, which in a few left the potential's cell as it was.", "The energies of the metals with a U, and of O₂, F₂ and Cl₂, each have a shift that is fitted to measured formation enthalpies.", "A label such as Cl1 counts that element's sites, in the structure's order.", "The formation energy is relative to bcc Na, bcc Li, Fe's fitted energy and Cl₂'s fitted energy.", "Our list of phases has no other structure of this formula, so none was compared.", "Its gap is called direct or indirect in the zone of the magnetic cell, which is twice as large as the crystal's primitive cell and folds its bands.", "In our tests on five chlorides and bromides, the gap in r²SCAN with a U was up to 1.5 eV too narrow.", "r²SCAN+U can choose the wrong magnetic order, or give one to a crystal that really has none."], "caution": "Some of these results are doubtful; see the notes after them.", "structure": {"cell": {"a": 7.474, "b": 7.594, "c": 10.894}, "sites": [["Na", "4c", 0.25, 0.25, 0.25], ["Li", "4a", 0, 0, 0], ["Fe", "4e", 0, 0.25, 0.6287], ["Cl", "8h", 0, 0.0091, 0.763], ["Cl", "8i", 0.2457, 0.25, 0.9982]], "relaxed_in": "r²SCAN+U (U = 2.5 eV on Fe)", "before_relaxation": {"source": "a calculated one from the Alexandria database", "space_group": "Imma", "cell": {"a": 7.589, "b": 7.704, "c": 10.766}, "sites": [["Na", "4c", 0.25, 0.25, 0.25], ["Li", "4a", 0, 0, 0], ["Fe", "4e", 0, 0.25, 0.6287], ["Cl", "8h", 0, 0.0091, 0.7585], ["Cl", "8i", 0.2456, 0.25, 0.9926]]}}, "values": {"formation_energy_eV_per_atom": -1.664, "energy_above_hull_meV_per_atom": 44, "band_gap_eV": 2.98, "gap_is_direct": true, "least_direct_gap_eV": 2.98, "density_g_per_cm3": 2.44, "volume_Å3_per_atom": 22.08, "magnetic_order": "antiferromagnetic", "kind_of_order_is_decided_in_this_method": true, "net_moment_μB_per_formula_unit": 0.0, "dimensions_of_bonding": 3, "is_polar": false, "nearest_neighbours_Å": {"Fe–Cl": 2.34, "Li–Cl": 2.58, "Na–Cl": 2.72}, "neighbours": {"Na": "6 Cl (4 at 2.72 and 2 at 2.74 Å) [NaCl₆ octahedron, angles 87 to 93°]", "Li": "6 Cl (2 at 2.58 and 4 at 2.64 Å) [LiCl₆ octahedron]", "Fe": "4 Cl (2 at 2.34 and 2 at 2.35 Å) [FeCl₄ tetrahedron, angles 103 to 112°]", "Cl1": "1 Fe at 2.34 Å, 1 Li at 2.58 Å and 2 Na at 2.72 Å", "Cl2": "1 Fe at 2.35 Å, 2 Li at 2.64 Å and 1 Na at 2.74 Å"}, "shortest_distances_of_other_pairs_Å": {"Na–Na": 3.74, "Li–Li": 3.8, "Na–Li": 3.81}, "lowest_mixture_of_other_formulas": [{"formula": "Li2FeCl4", "space_group": "Imma", "share_of_atoms": 0.5, "formation_energy_eV_per_atom": -1.702, "structure_is_from": "the Materials Project"}, {"formula": "Na6FeCl8", "space_group": "Fm-3m", "share_of_atoms": 0.357, "formation_energy_eV_per_atom": -1.914, "structure_is_from": "the Materials Project"}, {"formula": "FeCl2", "space_group": "C2/m", "share_of_atoms": 0.143, "formation_energy_eV_per_atom": -1.209, "structure_is_from": "the Materials Project"}], "energy_above_that_mixture_meV_per_atom": 44}, "notes_on_the_results": {"notes": ["Through its 6 Cl, Na shares edges with 2 Na and 4 Li, and corners with 6 Fe. Through its 6 Cl, Li shares edges with 4 Na and 2 Li, and corners with 6 Fe. Through its 4 Cl, Fe shares corners with 6 Na and 6 Li.", "Occupations of the d shells' natural orbitals, out of 1 for each spin, with U = 2.5 eV on Fe: Fe, majority 1.00 × 5 and minority 0.99, 0.09 × 2, 0.06, 0.04.", "The electrons with a U may settle in several states, and this is the lowest that a search found in this cell."]}, "run_times": {"relaxation_and_ground_state": ["The learned potential PET-OMat, first guess at the structure, which DFT may not use (14 atoms): 14 s on 4 vCPUs (AMD EPYC).", "r²SCAN+U single point, 8 runs (spin-polarised): from 12 s (14 atoms, 3×3×3 k-mesh) to 32 s (28 atoms, 16 k-points, light settings) on 4 vCPUs (Intel Xeon), summing to 2.4 min.", "r²SCAN+U single point, 10 runs (spin-polarised): from 7 s (28 atoms, 16 k-points, light settings) to 1.9 min (28 atoms, 64 k-points) on 16 vCPUs (Intel Xeon), summing to 3.4 min.", "r²SCAN+U search for the lowest filling of the orbitals, 2 runs (spin-polarised, light settings): 20 s (28 atoms, 4 k-points) and 2.4 min (14 atoms, 2×2×2 k-mesh) on 4 vCPUs (Intel Xeon).", "r²SCAN+U relaxation (14 atoms, 3×3×3 k-mesh, spin-polarised, 6 steps): 15 s on 16 vCPUs (Intel Xeon).", "r²SCAN+U single point (14 atoms, 3×3×3 k-mesh, light settings): 10 s on 4 vCPUs (Intel Xeon).", "r²SCAN+U single point with band energies, 2 runs (28 atoms, 64 k-points, spin-polarised): 26 s (bands at 38 k-points) and 29 s (bands at 78 k-points) on 16 vCPUs (AMD EPYC).", "Together these used 95 vCPU-minutes."]}}